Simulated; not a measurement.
{"material": "amorphous La₅₃Ti₃₃Si₁₄ oxide", "nominal_atomic_percent": {"La": 19.38, "O": 63.44, "Si": 5.12, "Ti": 12.07}, "how_its_cells_were_made": "The learned potential PET-MAD-S 1.6 cooled 6 melts of about 99 atoms (starting temperature 3500 to 4000 K) at 77 to 89 K/ps, with its pressure corrected to DFT's, to 45% of their starting temperature, and then to 300 K in a few ps. VASP, in r²SCAN+rVV10 without spin, then relaxed each glass's atoms and volume at 0 K. Springs kept the hot anions from pairing. So fast a quench leaves more disorder than a real glass has, and the composition may really crystallise or unmix.", "cell": "Number 1 of 6. One cell's values scatter about the glass's.", "atoms_in_the_cell": {"La": 20, "O": 64, "Si": 5, "Ti": 12}, "structure": {"method": "A learned potential's quench, last relaxed in r²SCAN+rVV10 by our DFT code.", "cubic_cell_side_angstrom": 11.328, "positions_angstrom": {"La": [[7.56, 5.7, 7.16], [4.21, 1.67, 0.88], [2.34, 6.47, 3.2], [1.78, 4.31, 10.45], [8.93, 10.11, 6.56], [3.07, 2.22, 4.91], [5.54, 8.97, 5.17], [10.46, 2.53, 7.57], [10.56, 1.48, 0.09], [10.6, 6.33, 8.56], [2.23, 10.32, 6.41], [1.43, 10.12, 2.39], [0.35, 9.53, 9.93], [10.26, 4.09, 4.19], [8.0, 10.7, 2.93], [4.49, 9.23, 0.78], [3.13, 7.01, 8.34], [4.58, 3.3, 8.11], [5.97, 5.97, 10.56], [6.28, 4.51, 3.5]], "O": [[2.8, 2.5, 2.65], [8.37, 5.57, 4.81], [2.69, 6.11, 0.75], [7.29, 4.15, 0.03], [6.04, 6.55, 5.12], [2.05, 10.64, 8.82], [1.04, 5.83, 5.49], [6.49, 1.54, 10.13], [3.94, 4.93, 9.69], [8.29, 1.07, 1.04], [4.03, 4.97, 4.06], [9.88, 9.34, 2.1], [1.23, 2.69, 0.69], [2.26, 8.81, 11.29], [10.79, 4.55, 10.04], [1.0, 8.09, 7.33], [8.26, 3.36, 3.05], [5.97, 2.83, 1.9], [8.41, 5.69, 9.47], [5.78, 10.3, 9.95], [4.39, 0.02, 5.47], [1.29, 4.95, 8.01], [3.23, 11.1, 1.34], [7.99, 8.8, 4.65], [0.25, 10.83, 0.36], [2.76, 1.58, 7.34], [1.1, 8.81, 4.67], [6.25, 8.79, 2.68], [5.88, 6.25, 1.78], [9.85, 7.63, 6.12], [7.03, 8.01, 0.32], [8.97, 2.56, 9.58], [6.75, 9.38, 7.13], [3.17, 4.38, 6.4], [9.56, 3.5, 0.8], [9.78, 4.72, 7.06], [9.75, 7.65, 11.2], [6.96, 3.54, 7.95], [4.19, 8.99, 7.47], [0.91, 3.27, 5.83], [3.17, 8.53, 2.63], [9.91, 10.87, 4.3], [8.34, 7.06, 2.45], [4.6, 7.85, 9.85], [0.59, 1.82, 9.36], [11.27, 0.1, 6.57], [1.17, 6.89, 10.09], [6.93, 0.05, 5.0], [5.16, 5.68, 7.44], [8.66, 0.83, 7.73], [0.1, 1.93, 2.97], [3.37, 2.15, 9.97], [1.62, 0.3, 4.5], [9.93, 2.13, 5.31], [6.01, 11.14, 1.16], [8.49, 10.27, 10.65], [0.94, 4.41, 2.8], [9.63, 8.74, 8.77], [5.96, 1.12, 7.39], [3.45, 7.29, 5.58], [0.65, 7.52, 1.45], [5.44, 2.44, 5.22], [7.04, 7.75, 9.05], [10.58, 6.95, 3.64]], "Si": [[5.76, 0.91, 5.76], [6.87, 7.53, 1.87], [1.55, 4.6, 6.46], [1.75, 7.31, 0.24], [1.25, 2.89, 2.3]], "Ti": [[2.21, 1.12, 8.97], [7.38, 1.83, 8.49], [8.41, 8.48, 10.16], [11.07, 0.77, 4.83], [9.0, 4.19, 10.44], [5.65, 9.04, 8.63], [10.1, 7.7, 1.73], [8.93, 7.24, 4.43], [0.35, 7.6, 5.68], [7.8, 2.85, 1.38], [6.99, 0.0, 11.0], [4.44, 5.86, 5.66]]}}, "density": {"method": "The volume that VASP's r²SCAN+rVV10 gave after the learned potential's quench.", "known_error": "It was 4% from the measured density (root mean square) in 45 oxide glasses and dense films.", "g_per_cm3": 5.16}, "thermal_conductivity": {"method": "Calculated by the harmonic theory of Allen and Feldman, in r²SCAN+rVV10 without spin, by our plane-wave PAW DFT code. That relaxed the cell's atoms again at its volume, to 0.003 eV/Å, and found its force constants by perturbation theory, at 500 eV and Γ. They were interpolated to 4×4×4 wavevectors, with the long-ranged forces of the Born charges. A mode's diffusivity sums its couplings to the others by the heat flux, and we gave that sum's delta function a Gaussian's standard deviation of 1 meV, which is four spacings of the lower half of the modes. The modes have Bose–Einstein statistics, and the structure is frozen at every temperature. Anharmonicity, the long free paths of sound waves, any electrons' heat and a film's interfaces are left out.", "known_error": "It usually reads low, and it failed its check on films. For about 55 bulk oxide glasses at room temperature, it gave a median 0.8 of the measured value, and 0.65 to 1.1 for eight in ten. About a quarter of those were measured as diffusivities, which we multiplied by our own heat capacities. For 19 oxide and nitride films the median was 0.8 too, but that range was 0.5 to 1.6, and it predicted the changes between one laboratory's films no better than assuming none. In–Zn and In–Ga–Zn oxides read 0.45 to 0.75, and no oxide of Hf or Zr could be checked. Other temperatures are nearly unchecked, and the cold values can be much lower still, as Si₃N₄'s was at 100 K.", "cautions": ["Some of these results are doubtful; see the notes after them."], "at_300_k_w_per_m_k": 0.728, "along_x_y_and_z_at_300_k_w_per_m_k": [0.759, 0.702, 0.724], "by_temperature_w_per_m_k": {"100 K": 0.393, "150 K": 0.525, "200 K": 0.617, "250 K": 0.682, "300 K": 0.728, "400 K": 0.785, "500 K": 0.817, "600 K": 0.836}, "notes_on_the_results": {"cautions": ["In this cell, some interpolated modes away from Γ are imaginary, and are left out."]}}, "dielectric_response": {"method": "Perturbation theory in r²SCAN+rVV10 by our DFT code, on a shifted 2×2×2 mesh, with the ions' part from the harmonic modes at Γ. One soft mode can dominate that part in a cell.", "known_error": "These weren't themselves checked against measurements. In 356 oxide cells both constants were a median 2% above those of a method in VASP, whose static constant erred by about 25% against measured oxides. That one was 1.6 to 1.8 times too high for five of nine films with much La or Zr, and only 0.4 to 0.6 of the four highest measured constants, those of Nb₂O₅, SrTa₂O₆, LaLuO₃ and a bismuth borate.", "electronic_dielectric_constant": 4.1, "static_dielectric_constant": 20.9, "mean_born_charges_e": {"La": 4.21, "O": -2.36, "Si": 3.26, "Ti": 4.2}}, "run_times": ["r²SCAN+rVV10 relaxation, perturbation theory with a field and Allen–Feldman sums in our DFT code (101 atoms): 496 s on 16 vCPUs (AMD EPYC)."]}